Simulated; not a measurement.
{"formula": "Ni3B7O13I", "space_group": "F-43c", "property": "a calculation that gave no result", "of": {"calculation": "magnetocrystalline anisotropy", "settings": {"functional": "r2SCAN", "self-consistent": false}}, "method": {"name": "magnetocrystalline anisotropy, for the crystal as relaxed in r²SCAN+U (U = 2.4 eV on Ni)", "program": "dft"}, "notes": ["The remaining notes are on the crystal's structure and ground state.", "In our tests on oxides of divalent Mn or Ni, the gap in r²SCAN with a U was mostly too narrow, by up to 1.8 eV.", "With spin–orbit coupling a gap in r²SCAN+U is usually too narrow, so it needn't be nearer the real one than the gap without.", "r²SCAN+U can choose the wrong magnetic order, or give one to a crystal that really has none."], "caution": "The crystal's structure or ground state is in some doubt; see the notes after the results.", "structure": {"cell": {"a": 12.051}, "sites": [["Ni", "24c", 0, 0.25, 0.25], ["B", "24d", 0.25, 0, 0], ["B", "32e", 0.0801, 0.0801, 0.0801], ["O", "8a", 0, 0, 0], ["O", "96h", 0.0183, 0.0977, 0.1799], ["I", "8b", 0.25, 0.25, 0.25]], "relaxed_in": "r²SCAN+U (U = 2.4 eV on Ni)", "starting_structure": "a calculated one from the Materials Project"}, "ground_state": {"method": "r²SCAN+U", "program": "dft", "energy_above_hull_meV_per_atom": 0, "magnetic_order": "antiferromagnetic"}, "notes_on_the_results": {"notes": ["The anisotropy is not settled, since the spins' response to spin–orbit coupling comes out unstable. An unstable response may be the method's fault, or the calculated collinear order may be no minimum.", "The remaining notes are on the crystal's structure and ground state.", "The ground state's band edges weren't searched for again with spin–orbit coupling, so its gap with that may be too wide."]}, "run_times": {"this_calculation": ["r²SCAN single point with force-theorem magnetic anisotropy, stopped by an error, 3 runs (48 atoms, 3×3×3 k-mesh, spin-polarised): 1.9 to 3.2 min each on 16 vCPUs (Intel Xeon), summing to 7.6 min."]}}